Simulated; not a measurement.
{"formula": "SrAlGe", "space_group": "P6_3/mmc", "property": "electric field gradients and quadrupole couplings", "method": {"name": "r²SCAN", "program": "dft", "known_error": "In our tests on 74 crystals, 83 quadrupole couplings of various elements lay typically 10% from the measured ones, and within 25% four times in five, though small ones can be far off."}, "notes": ["The gradients are for atoms at rest. Vzz is the tensor's principal value of largest size. A coupling is the size of eQVzz/h, for the isotope's tabulated quadrupole moment Q (Stone, IAEA, INDC(NDS)-0833, 2021). A site's number counts its element's sites in the structure's order."], "caution": "Some of these results are doubtful; see the notes after them.", "values": {"sites": {"Sr1": {"Vzz_1e21_V_per_m2": 0.6, "asymmetry": 0.0, "isotope": "87Sr", "quadrupole_coupling_size_MHz": 4.4, "highest_NQR_line_MHz": 0.733}, "Sr2": {"Vzz_1e21_V_per_m2": 3.36, "asymmetry": 0.0, "isotope": "87Sr", "quadrupole_coupling_size_MHz": 24.7, "highest_NQR_line_MHz": 4.12}, "Al": {"Vzz_1e21_V_per_m2": 0.54, "asymmetry": 0.0, "Vzz_axis": "along c", "isotope": "27Al", "quadrupole_coupling_size_MHz": 1.9, "highest_NQR_line_MHz": 0.57}, "Ge": {"Vzz_1e21_V_per_m2": 0.05, "asymmetry": 0.0, "isotope": "73Ge", "quadrupole_coupling_size_MHz": 0.235, "highest_NQR_line_MHz": 0.039}}}, "structure": {"cell": {"a": 4.289, "c": 19.204}, "sites": [["Sr", "2a", 0, 0, 0], ["Sr", "2b", 0, 0, 0.25], ["Al", "4f", "1/3", "2/3", 0.137], ["Ge", "4f", "1/3", "2/3", 0.6146]], "relaxed_in": "r²SCAN", "starting_structure": "a calculated one from the Alexandria database"}, "ground_state": {"method": "r²SCAN", "program": "dft", "energy_above_hull_meV_per_atom": 0, "magnetic_order": "none"}, "notes_on_the_results": {"notes": ["At Al, a coarser mesh of k-points changes the gradient by 5%.", "By Löwdin's projections, Al's p orbital along the axis of Vzz holds 0.79 electrons, and the two across it 0.66 each on average. These counts move charge from anions to cations, so they compare only between sites with like neighbours, and to about 0.03 electron. In our tests an imbalance of under 0.2 electron followed the gradient poorly.", "At Sr1, Sr2 and Ge, a coarser mesh of k-points may change the gradient by up to a quarter, or by 0.04 × 10²¹ V/m² where it is small."]}, "run_times": {"this_property": ["r²SCAN single point with electric field gradients (12 atoms, 900 k-points): 9 s on 16 vCPUs (AMD EPYC).", "r²SCAN single point with electric field gradients (12 atoms, 432 k-points): 16 s on 4 vCPUs (AMD EPYC).", "r²SCAN single point (12 atoms, 432 k-points): 23 s on 4 vCPUs (AMD EPYC).", "Together these used 5.0 vCPU-minutes."]}}